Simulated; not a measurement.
{"formula": "NpCr2Si2", "space_group": "I4/mmm", "property": "magnetic ground state among collinear orders", "method": {"name": "r²SCAN", "program": "dft", "known_error": "On compounds of Ce, Yb and the actinides in our tests, it told rightly whether a magnet has a net moment or is an antiferromagnet in 29 of 41, and gave moments to 30 of 43 that have no magnetic order."}, "notes": ["The moments are spins alone, and a site's is that within a sphere whose radius is about 0.4 of its atom's shortest bond.", "The values with spin–orbit coupling rest on a further run, with no atom moved and the spins started along c. All the others leave it out. A small change in an actinide's spin doesn't show that the coupling matters little.", "The polarisation is averaged over about 0.1 eV.", "Moments that are too large can reverse the polarisation's sign, as they do in iron.", "A partly filled 5f shell has several states in r²SCAN, and a calculation can end in one that is up to 0.1 eV per atom above the lowest, with another gap and another ranking of the magnetic orders. In our tests, r²SCAN's volumes for metals with moments on uranium, plutonium or americium ran from 6% too small to 15% too large.", "The moments on neptunium are the spins alone, without the orbital moment, which opposes the spin and is usually as large or larger. The real moments on neptunium, and their order, may be quite different, and in many such metals they vanish.", "In our tests r²SCAN made most magnetic metals' net moments too large, a few by over half. A weak moment can be several times too large, and even a large one may not be real.", "DFT can miss strong correlation in the 5f bands of neptunium, so the real states at the Fermi level may be quite different.", "r²SCAN's large moments on Cr made several metals' volumes over 5% too large in our tests."], "caution": "Some of these results are doubtful; see the notes after them.", "structure": {"cell": {"a": 4.024, "c": 10.489}, "sites": [["Np", "2a", 0, 0, 0], ["Cr", "4d", 0, 0.5, 0.25], ["Si", "4e", 0, 0, 0.3873]], "relaxed_in": "r²SCAN", "starting_structure": "a calculated one from the Materials Project"}, "values": {"magnetic_order": "ferrimagnetic", "kind_of_order_is_decided_in_this_method": false, "net_moment_μB_per_formula_unit": 3.56, "magnetisation_T": 0.49, "site_moments_μB": {"Np": 3.42, "Cr": [2.76, -2.88], "Si": -0.03}, "with_spin_orbit": {"sizes_of_spin_moments_μB": {"Np": 3.24, "Cr": {"from": 2.76, "to": 2.86}}, "net_spin_moment_μB_per_formula_unit": 3.38}, "without_it_on_the_same_k_points": {"sizes_of_spin_moments_μB": {"Np": 3.41, "Cr": {"from": 2.75, "to": 2.88}}, "net_spin_moment_μB_per_formula_unit": 3.53}, "list_of_orders_from_another_structure_or_filling": [{"order": "the ground state's order (spins opposed in all of the Cr–Cr pairs at 2.88 Å, half of the Cr–Np pairs at 3.27 Å and all of the Cr–Cr pairs at 5.12 Å)", "energy_meV_per_magnetic_atom": -252}, {"order": "spins opposed in all of the Cr–Cr pairs at 2.88 Å, half of the Cr–Np pairs at 3.27 Å and none of the Cr–Cr pairs at 5.12 Å", "energy_meV_per_magnetic_atom": -206}, {"order": "spins opposed in half of the Cr–Cr pairs at 2.88 Å, half of the Cr–Np pairs at 3.27 Å and none of the Cr–Cr pairs at 5.12 Å", "energy_meV_per_magnetic_atom": -194}, {"order": "Cr opposed to Np (spins opposed in none of the Cr–Cr pairs at 2.88 Å, all of the Cr–Np pairs at 3.27 Å and none of the Cr–Cr pairs at 5.12 Å)", "energy_meV_per_magnetic_atom": -162}, {"order": "parallel spins", "energy_meV_per_magnetic_atom": 0}]}, "measured": ["Measured: ordered moment 1.7 μB (ThCr2Si2 type, for Np)."], "ground_state": {"method": "r²SCAN", "program": "dft", "energy_above_hull_meV_per_atom": 0}, "notes_on_the_results": {"notes": ["By their coarse meshes of k-points, the list's energies can be several meV off.", "The runs in the list of orders had another structure, spin state or filling of the orbitals than the ground state, so their energies don't measure the coupling of its spins.", "The magnetic order is undecided, since most of the net moment is that of Np spins, alone or in chains or layers, on which the other spins' couplings largely cancel, and no order was obtained that differs only in that these alternate. The values are for the one that ends lowest. Spins are opposed in all of the Cr–Cr pairs at 2.85 Å and in half of the Cr–Np pairs at 3.31 Å.", "This is the lowest state found from nine collinear starts. The list's distances and energies, per Np or Cr atom, are from rougher runs with fewer k-points, on the structure relaxed from parallel spins. With the two compared states relaxed and with the full k-points, this state lies 283 meV per Np or Cr atom below parallel spins. The list leaves out further states, from −157 up.", "Spin–orbit coupling takes the ground state's density of states at the Fermi level from 1.00 to 0.79 per eV per atom. So large a change may come from a sharp peak, and is then unreliable.", "Its orders lie further apart than couplings of spins could put them, mostly by their fillings of the 5f orbitals, so the order is in doubt."]}}